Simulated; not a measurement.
{"material": "amorphous Hf₀.₉Ca₀.₁O₁.₉ on 4H-SiC", "family": "amorphous insulators on GaN and silicon carbide", "design": {"channel": "4H-SiC", "host": "Hf", "guest": "Ca", "share": 0.1, "nitrogen": 0}, "what": "one cell of amorphous Hf₀.₉Ca₀.₁O₁.₉", "formula": "Ca3Hf31O65", "method": "Quenched from the melt with the learned potential PET-MAD, which also gave the vibrations, and relaxed with its cell in r²SCAN (our DFT code). The gap with vibrations is from one snapshot, so its difference from the gap at rest is noisy. A gap is at Γ. It passes over one filled level for every 20 anions, and up to as many empty ones that are spread over fewer than ten atoms. The optical permittivity is from r²SCAN in VASP.", "check_against_measurements": {"summary": "Barriers for holes were compared with 18 photoemission values from three groups, mostly of simple oxides on GaN. A change of insulator within one group's values was 0.63 eV off, against 1.03 eV for predicting no change, but among the metal oxides alone it was hardly better than predicting no change. Barriers for electrons failed the same check (1.6 eV off, no better than no change), and oxynitrides, the interface's own dipole and the other properties are unchecked.", "properties": {"barrier for holes": {"bar": "missed, with an error in a change of 0.63 eV, where 0.5 was allowed and predicting no change gives 1.03", "least_change_taken_as_resolved": "0.65 eV"}}, "failed": {"barrier for electrons": "an error in a change of 1.63 eV, against a bar of 0.50 and 1.60 for predicting no change"}}, "known_limit": "Against 12 measured cases on GaN and SiC, ten of this method's conduction edges were within about 0.8 eV, as often high as low. MgO's was about 3 eV too low, and that of an oxide of Al and Ti 1.5 eV too high. So a change in the barrier for electrons between insulators was no better than predicting none.", "caveats": ["By our own rule, a cell is partly crystallised if its cations' strongest Bragg peak is over half a perfect crystal's. Glassy ones have 0.15 to 0.4 of it, and some lie between.", "The hybrid's gaps of these glasses can miss those of real films by about 2 eV either way. Silica's is 9.9 eV against a measured 8.9 (Afanas'ev and Stesmans, 2000), and MgO's barriers on GaN are 2.3 eV for holes and 0.1 for electrons, against a measured 1.2 and 2.8 (Supardan and colleagues, 2019)."], "quench_ps": 13.8, "partly_crystallised": false, "density_g_cm3": 8.428, "optical_permittivity_zz": 4.03, "gap_ev": {"r2scan": 4.539, "hse06": 5.625, "dielectric_dependent_pbe0": 6.363, "dielectric_dependent_pbe0_with_vibrations": 6.088}, "cations": {"Ca": {"anions_around": 7.0, "median_bond_angstrom": 2.409}, "Hf": {"anions_around": 6.226, "median_bond_angstrom": 2.099}}, "largest_force_left_ev_angstrom": 0.027, "structure_from_learned_potential": {"lattice_angstrom": [[11.053, 0.0, 0.0], [0.0, 11.053, 0.0], [0.0, 0.0, 11.053]], "sites_fractional": [["Ca", 0.7674, 0.6845, 0.9803], ["Hf", 0.5709, 0.4265, 0.9759], ["Ca", 0.842, 0.2947, 0.3178], ["Hf", 0.2123, 0.9239, 0.5236], ["Hf", 0.1968, 0.6256, 0.3848], ["O", 0.8601, 0.0163, 0.2433], ["O", 0.4184, 0.4767, 0.6206], ["Hf", 0.0808, 0.275, 0.7603], ["O", 0.6831, 0.5023, 0.6268], ["O", 0.4853, 0.929, 0.9189], ["O", 0.6683, 0.1789, 0.5689], ["O", 0.9475, 0.3076, 0.1418], ["O", 0.9819, 0.1897, 0.4241], ["Hf", 0.5411, 0.0983, 0.4649], ["O", 0.0525, 0.8204, 0.6986], ["O", 0.1674, 0.1644, 0.8876], ["O", 0.4439, 0.2345, 0.5489], ["O", 0.569, 0.6169, 0.0283], ["Hf", 0.3509, 0.6413, 0.6547], ["O", 0.9035, 0.6423, 0.6858], ["O", 0.8037, 0.9282, 0.635], ["O", 0.5163, 0.8799, 0.2101], ["Hf", 0.3662, 0.3896, 0.4694], ["O", 0.3482, 0.6911, 0.044], ["Hf", 0.4432, 0.5824, 0.1826], ["O", 0.5317, 0.4257, 0.1833], ["Hf", 0.9337, 0.5815, 0.2921], ["Hf", 0.5833, 0.3424, 0.6453], ["O", 0.7067, 0.3303, 0.0741], ["O", 0.2363, 0.0006, 0.6809], ["O", 0.2598, 0.7446, 0.5181], ["O", 0.9776, 0.3879, 0.6438], ["O", 0.1983, 0.037, 0.3807], ["O", 0.3768, 0.4455, 0.0153], ["O", 0.1263, 0.642, 0.9858], ["Hf", 0.5681, 0.0883, 0.9449], ["Hf", 0.9419, 0.9088, 0.0803], ["O", 0.1108, 0.6162, 0.225], ["O", 0.0094, 0.6775, 0.4356], ["O", 0.4125, 0.1322, 0.8421], ["Hf", 0.0522, 0.1972, 0.0417], ["O", 0.5484, 0.9857, 0.6423], ["O", 0.5519, 0.4144, 0.4469], ["O", 0.7761, 0.5161, 0.3576], ["Hf", 0.6469, 0.8265, 0.6322], ["Hf", 0.3254, 0.2696, 0.9342], ["Hf", 0.7924, 0.1175, 0.6942], ["O", 0.4234, 0.5945, 0.8256], ["Hf", 0.2564, 0.1667, 0.264], ["O", 0.969, 0.1328, 0.7188], ["O", 0.9384, 0.533, 0.8787], ["Hf", 0.8652, 0.4157, 0.018], ["O", 0.1334, 0.8878, 0.0086], ["O", 0.389, 0.8008, 0.7511], ["O", 0.6222, 0.93, 0.4108], ["O", 0.928, 0.7996, 0.9286], ["O", 0.5191, 0.3473, 0.8178], ["Hf", 0.4635, 0.8191, 0.3666], ["Hf", 0.5737, 0.2484, 0.1962], ["O", 0.6653, 0.1663, 0.3307], ["O", 0.2059, 0.4928, 0.5099], ["O", 0.6326, 0.0832, 0.112], ["O", 0.2135, 0.3893, 0.8512], ["O", 0.0431, 0.8533, 0.2233], ["O", 0.8695, 0.5649, 0.1211], ["Hf", 0.4017, 0.9806, 0.7446], ["Hf", 0.6826, 0.9563, 0.2302], ["Hf", 0.0106, 0.027, 0.3397], ["O", 0.4364, 0.1647, 0.2935], ["O", 0.9505, 0.0607, 0.989], ["O", 0.7522, 0.7268, 0.5156], ["O", 0.0289, 0.9188, 0.4847], ["O", 0.2268, 0.2972, 0.3738], ["O", 0.1855, 0.265, 0.6163], ["O", 0.0939, 0.1006, 0.1934], ["O", 0.3915, 0.9566, 0.4699], ["O", 0.341, 0.5152, 0.3234], ["O", 0.7684, 0.8426, 0.1169], ["Hf", 0.8348, 0.4716, 0.7326], ["Hf", 0.266, 0.5528, 0.9154], ["Ca", 0.0709, 0.9816, 0.8262], ["Hf", 0.0271, 0.6858, 0.8254], ["O", 0.49, 0.24, 0.0288], ["O", 0.64, 0.758, 0.8022], ["O", 0.7079, 0.0801, 0.8436], ["O", 0.999, 0.4331, 0.3567], ["O", 0.9683, 0.307, 0.9095], ["O", 0.7258, 0.4834, 0.8951], ["Hf", 0.4907, 0.7422, 0.908], ["Hf", 0.1814, 0.76, 0.1215], ["O", 0.5485, 0.6562, 0.3112], ["Hf", 0.9273, 0.7829, 0.5681], ["O", 0.5134, 0.7169, 0.5426], ["Hf", 0.6424, 0.5761, 0.4564], ["Hf", 0.079, 0.3368, 0.4908], ["O", 0.7554, 0.3026, 0.7262], ["O", 0.3059, 0.7502, 0.2784], ["O", 0.2412, 0.2421, 0.0943], ["O", 0.1976, 0.6231, 0.7551]]}, "structure_after_r2scan": {"lattice_angstrom": [[11.067, -0.151, 0.321], [-0.151, 10.926, -0.171], [0.321, -0.171, 10.92]], "sites_fractional": [["Ca", 0.7644, 0.6962, 0.9645], ["Hf", 0.5707, 0.4287, 0.9726], ["Ca", 0.8165, 0.3197, 0.3597], ["Hf", 0.191, 0.9074, 0.5402], ["Hf", 0.1959, 0.5962, 0.3806], ["O", 0.8638, 0.9857, 0.2744], ["O", 0.4737, 0.4811, 0.5646], ["Hf", 0.0819, 0.2674, 0.773], ["O", 0.7037, 0.4824, 0.5982], ["O", 0.475, 0.9245, 0.9138], ["O", 0.6817, 0.1839, 0.5594], ["O", 0.9333, 0.3363, 0.1659], ["O", 0.9575, 0.2141, 0.4568], ["Hf", 0.547, 0.0931, 0.4743], ["O", 0.0693, 0.8129, 0.6782], ["O", 0.1593, 0.1634, 0.9025], ["O", 0.4544, 0.2371, 0.5553], ["O", 0.5632, 0.6261, 0.0111], ["Hf", 0.3564, 0.6221, 0.631], ["O", 0.8969, 0.6492, 0.6871], ["O", 0.8029, 0.9299, 0.6286], ["O", 0.493, 0.9153, 0.2415], ["Hf", 0.3923, 0.3675, 0.4339], ["O", 0.3453, 0.6947, 0.0273], ["Hf", 0.4369, 0.5922, 0.169], ["O", 0.5343, 0.4408, 0.1619], ["Hf", 0.9524, 0.5986, 0.2698], ["Hf", 0.5898, 0.3374, 0.6468], ["O", 0.7038, 0.3291, 0.0602], ["O", 0.2225, 0.9989, 0.6931], ["O", 0.2737, 0.7364, 0.5017], ["O", 0.9894, 0.391, 0.6633], ["O", 0.1888, 0.0096, 0.3765], ["O", 0.3722, 0.4515, 0.0105], ["O", 0.1279, 0.6569, 0.9709], ["Hf", 0.5577, 0.0848, 0.9476], ["Hf", 0.9364, 0.9004, 0.0963], ["O", 0.1313, 0.5847, 0.2062], ["O", 0.0277, 0.6994, 0.428], ["O", 0.4063, 0.1266, 0.8438], ["Hf", 0.0456, 0.21, 0.067], ["O", 0.5589, 0.0004, 0.6478], ["O", 0.584, 0.3838, 0.376], ["O", 0.795, 0.5265, 0.3531], ["Hf", 0.6445, 0.8342, 0.6138], ["Hf", 0.3239, 0.2666, 0.9402], ["Hf", 0.7925, 0.1167, 0.6956], ["O", 0.4217, 0.5841, 0.7995], ["Hf", 0.2555, 0.1472, 0.2671], ["O", 0.9628, 0.126, 0.737], ["O", 0.9429, 0.5329, 0.873], ["Hf", 0.8612, 0.4232, 0.0227], ["O", 0.133, 0.9087, 0.0568], ["O", 0.3838, 0.7964, 0.7371], ["O", 0.6184, 0.9175, 0.4247], ["O", 0.9437, 0.8111, 0.9224], ["O", 0.5129, 0.3452, 0.8151], ["Hf", 0.4462, 0.8128, 0.3825], ["Hf", 0.5788, 0.2628, 0.2002], ["O", 0.6633, 0.1473, 0.3246], ["O", 0.2459, 0.4866, 0.5225], ["O", 0.6244, 0.0865, 0.1115], ["O", 0.2187, 0.3822, 0.8505], ["O", 0.0014, 0.7733, 0.2054], ["O", 0.8641, 0.583, 0.1131], ["Hf", 0.3928, 0.9788, 0.7301], ["Hf", 0.6723, 0.9656, 0.2347], ["Hf", 0.9936, 0.0538, 0.3748], ["O", 0.43, 0.1991, 0.307], ["O", 0.9485, 0.0658, 0.0237], ["O", 0.7529, 0.7213, 0.5046], ["O", 0.0137, 0.9398, 0.5079], ["O", 0.2256, 0.2816, 0.3811], ["O", 0.1813, 0.2526, 0.6204], ["O", 0.0741, 0.1311, 0.2303], ["O", 0.3843, 0.9581, 0.5074], ["O", 0.3455, 0.4972, 0.3083], ["O", 0.7534, 0.8561, 0.1052], ["Hf", 0.8358, 0.4732, 0.7291], ["Hf", 0.2659, 0.5517, 0.9047], ["Ca", 0.0618, 0.9816, 0.8428], ["Hf", 0.0345, 0.682, 0.8125], ["O", 0.484, 0.2416, 0.0355], ["O", 0.6402, 0.76, 0.7827], ["O", 0.7042, 0.0792, 0.8467], ["O", 0.0418, 0.4719, 0.388], ["O", 0.9757, 0.3107, 0.9313], ["O", 0.7275, 0.4925, 0.8906], ["Hf", 0.4865, 0.7417, 0.8856], ["Hf", 0.1801, 0.7531, 0.1218], ["O", 0.5441, 0.6626, 0.3046], ["Hf", 0.9222, 0.781, 0.5611], ["O", 0.5132, 0.7133, 0.537], ["Hf", 0.6399, 0.569, 0.443], ["Hf", 0.0896, 0.3447, 0.5056], ["O", 0.7561, 0.3015, 0.7326], ["O", 0.3078, 0.7326, 0.2671], ["O", 0.2396, 0.2327, 0.1053], ["O", 0.1987, 0.6112, 0.7431]]}, "run_times": ["r²SCAN and HSE06 on the channel's crystal in our DFT code (8 atoms): 8 s on 16 vCPUs (Intel Xeon).", "melt, quench and vibrations of the glass with PET-MAD, 6 runs (99 atoms): 1,165 to 2,119 s each on 4 vCPUs (AMD EPYC, Intel Xeon).", "r²SCAN relaxation of the glass in our DFT code, 6 runs (99 atoms): 106 to 568 s each on 16 vCPUs (AMD EPYC, Intel Xeon).", "levels of the glass in our DFT code, once with HSE06 and twice with dielectric-dependent PBE0, 6 runs (99 atoms): 459 to 1,024 s each on 16 vCPUs (AMD EPYC, Intel Xeon).", "melt and quench of the insulator on the channel with PET-MAD, 10 runs (273 atoms): 563 to 1,640 s each on 16 vCPUs (AMD EPYC, Intel Xeon).", "r²SCAN relaxation of the stack in our DFT code, 10 runs (369 atoms): 246 to 694 s each on 16 vCPUs (AMD EPYC, Intel Xeon)."]}